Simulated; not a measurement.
{"formula": "Na2MgAlF7", "space_group": "Imma", "property": "large polarons", "method": {"name": "r²SCAN, by Fröhlich's model and Feynman's solution of it, from the band masses, the Born charges and the vibrations at Γ", "program": "dft", "known_error": "In our tests on six simple semiconductors and halides, the electrons' coupling lay within 20% of the value that follows from measurements in five (listed by Devreese, arXiv:cond-mat/0004497) and was half of it in CuCl (whose measured phonon we took from memory), and holes, edges of d or f bands and compounds of Pb, Bi or Po weren't tested."}, "notes": ["Masses are in electron masses, at the polar phonons' energy from each band edge, and α is the Fröhlich coupling. The model leaves out short-range forces, which can trap a carrier whatever its α.", "Here k is in the reciprocal vectors of the cell that is given.", "The remaining notes are on the crystal's structure and ground state.", "The gap of a halide in r²SCAN is typically 25 to 35% too narrow, by our tests."], "caution": "Some of these results are doubtful; see the notes after them.", "structure": {"cell": {"a": 7.027, "b": 9.977, "c": 7.299}, "sites": [["Na", "4a", 0, 0, 0], ["Na", "4c", 0.25, 0.25, 0.25], ["Mg", "4d", 0.25, 0.25, 0.75], ["Al", "4b", 0, 0, 0.5], ["F", "4e", 0, 0.25, 0.8638], ["F", "8h", 0, 0.0867, 0.2784], ["F", "16j", 0.186, 0.1125, 0.569]], "relaxed_in": "r²SCAN", "starting_structure": "a measured one from the Crystallography Open Database"}, "values": {"electron_frohlich_coupling": null, "electron_polaron_binding_meV": null, "electron_polaron_mass_m_e": null, "hole_frohlich_coupling": null, "hole_polaron_binding_meV": null, "hole_polaron_mass_m_e": null, "mean_longitudinal_polar_phonon_meV": null}, "ground_state": {"method": "r²SCAN", "program": "dft", "energy_above_hull_meV_per_atom": 0, "magnetic_order": "none"}, "notes_on_the_results": {"notes": ["A polar vibration is so soft that the coupling depends on small errors in the forces. The lowest polar one lies at 12 cm⁻¹, and its kinetic energy is 93% Na. Adding (2.5 meV)² to the square of each vibration's energy changes the coupling by more than our limit of 8%.", "ε∞ is 1.85 and ε₀ is too large to be sure of, and 1/ε∞ − 1/ε₀, as a mean over directions, is 0.504. The longitudinal polar modes that screen most lie between 5 and 89 meV. One mean stands for them only roughly. Of all this, only ε∞ counts as a value.", "Electrons, at Γ: the conductivity mass is 0.57, and α uses ⟨√m⟩² = 0.57. Summed over the polar modes, α is 9.44, and with a mean phonon of 29 meV the length √(ħ/2mω) is 15.0 Å. The polaron is bound by 363 meV, and its mass is 47. The polaron's binding and mass are unsure, since so strongly coupled a carrier may well trap itself and hop, which a large polaron's model doesn't describe. None of these numbers for the electrons counts as a value, since they rest on that soft vibration.", "Holes, at a point near k = (0.51, 0, 0): the conductivity mass is 4.8, and α uses ⟨√m⟩² = 5.7. Summed over the polar modes, α is 30.29, and with a mean phonon of 29 meV the length √(ħ/2mω) is 4.8 Å. The polaron is bound by 2910 meV, and its mass is 130000. With the band's anisotropy, the coupling is taken to add to the polaron's mass as α = 34.57 would in a round band. By direction and band, the masses run from about 3.5 to 27 or more, so one mass stands for them only roughly. The polaron's binding and mass are unsure, since so strongly coupled a carrier may well trap itself and hop, which a large polaron's model doesn't describe. None of these numbers for the holes counts as a value, since they rest on that soft vibration.", "The lowest vibration at Γ, at 12 cm⁻¹, is too near zero to tell whether the crystal would distort."]}, "run_times": {"this_property": ["r²SCAN DFPT Γ-point phonons, permittivity and Born charges with their ground state (22 atoms, 48 k-points, further k-points of its own for the field's response): 67 s on 16 vCPUs (Intel Xeon).", "r²SCAN single point with band energies, 2 runs (22 atoms, 48 k-points): 8 s (bands at 56 k-points) and 10 s (bands at 99 k-points) on 16 vCPUs (Intel Xeon).", "r²SCAN single point with band energies (22 atoms, 48 k-points, bands at 1 k-point): 11 s on 4 vCPUs (Intel Xeon).", "Together these used 23 vCPU-minutes."]}}